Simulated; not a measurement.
{"formula": "V2Pd9Sn", "space_group": "P4/mmm", "property": "electric field gradients and quadrupole couplings", "method": {"name": "r²SCAN", "program": "our DFT code", "known_error": "In our tests on 74 crystals, none a known magnet or with a U, 83 quadrupole couplings lay typically 10% from the measured ones, but small ones can be far off, and in four salts with nearly degenerate d orbitals Fe's Mössbauer splittings were mostly 1.6 to 3 times too large."}, "notes": ["The gradients are for atoms at rest. Vzz is the tensor's principal value of largest size. A coupling is the size of eQVzz/h, for the isotope's tabulated quadrupole moment Q (Stone, IAEA, INDC(NDS)-0833, 2021). A site's number counts its element's sites in the structure's order.", "Spin–orbit coupling is left out, which can move the gradients at and beside Sn. In our tests it moved some heavy elements' by next to nothing, and Bi's in Bi₂Se₃ by over half.", "The gradients are those of the magnetic state, whose order, uneven filling of the orbitals or slight distortion can give a site a gradient or an asymmetry that the structure's symmetry forbids. Where it makes a site's atoms differ, the largest is given. An NQR line leaves out the hyperfine field of that order, which would split it.", "The remaining notes are on the crystal's structure and ground state.", "r²SCAN can give a metal moments that are too large, or that the real one lacks, and can choose the wrong order."], "caution": "Some of these results are doubtful; see the notes after them.", "values": {"sites": {"V": {"Vzz_1e21_V_per_m2": -2.52, "asymmetry": 0.0, "Vzz_axis": "along c", "isotope": "51V", "quadrupole_coupling_size_MHz": 3.17, "highest_NQR_line_MHz": 0.679}, "Pd1": {"Vzz_1e21_V_per_m2": -8.41, "asymmetry": 0.0, "isotope": "105Pd", "quadrupole_coupling_size_MHz": 134, "highest_NQR_line_MHz": 40.3}, "Pd2": {"Vzz_1e21_V_per_m2": -6.11, "asymmetry": 0.0, "isotope": "105Pd", "quadrupole_coupling_size_MHz": 97.5, "highest_NQR_line_MHz": 29.3}, "Pd3": {"Vzz_1e21_V_per_m2": -7.62, "asymmetry": 0.0, "isotope": "105Pd", "quadrupole_coupling_size_MHz": 122, "highest_NQR_line_MHz": 36.5}, "Pd4": {"Vzz_1e21_V_per_m2": -8.41, "asymmetry": 0.06, "isotope": "105Pd", "quadrupole_coupling_size_MHz": 134, "highest_NQR_line_MHz": 40.2}, "Sn": {"Vzz_1e21_V_per_m2": 0.86, "asymmetry": 0.0}}}, "structure": {"cell": {"a": 3.914, "c": 11.805}, "sites": [["V", "2g", 0, 0, 0.335], ["Pd", "1c", 0.5, 0.5, 0], ["Pd", "2e", 0, 0.5, 0.5], ["Pd", "2h", 0.5, 0.5, 0.3368], ["Pd", "4i", 0, 0.5, 0.1748], ["Sn", "1a", 0, 0, 0]], "relaxed_in": "r²SCAN", "starting_structure": "a calculated one from the Alexandria database"}, "ground_state": {"method": "r²SCAN", "program": "our DFT code", "energy_above_hull_meV_per_atom": 7, "magnetic_order": "antiferromagnetic"}, "notes_on_the_results": {"notes": ["By Löwdin's projections, V's d orbitals hold 3.64 electrons, and dxy + dx²−y² − (dxz + dyz)/2 − dz² is −0.16, with z along the axis of Vzz. These counts move charge from anions to cations, so they compare only between sites with like neighbours, and to about 0.03 electron. A positive imbalance makes Vzz more positive, but uneven p orbitals, which aren't counted, often outweigh it.", "The gradient at Pd1, Pd2, Pd3 and Pd4 is what is left of large parts that cancel. In our repeats of gradients over 0.3 × 10²¹ V/m² that passed our other checks, our DFT code's and VASP's sizes differed by over a quarter at 3 of 36 sites of Pd and 12 of 55 of Pt.", "At Pd1, Pd2, Pd3, Pd4 and Sn, a coarser mesh of k-points may change the gradient by up to a quarter, or by 0.04 × 10²¹ V/m² where it is small."]}, "run_times": {"this_property": ["Our DFT code, r²SCAN single point with electric field gradients, 2 runs (12 atoms, spin-polarised): 2.0 min (486 k-points) and 3.7 min (1,024 k-points) on 16 vCPUs (Intel Xeon).", "Our DFT code, r²SCAN single point (12 atoms, 486 k-points, spin-polarised): 1.7 min on 16 vCPUs (Intel Xeon).", "Together these used 2.0 vCPU-hours."]}}